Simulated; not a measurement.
{"formula": "Sr5CaSe6", "space_group": "C2/m", "property": "lattice thermal conductivity", "of": {"temperature_K": 300}, "method": {"name": "the phonons' Boltzmann equation with three-phonon, four-phonon and isotope scattering, and wave-like tunnelling between branches, on forces from r²SCAN+rVV10", "program": "The DFT code, phono3py 4.13 and FourPhonon 1.3, with our own scripts for the force constants", "known_error": "In our test of r²SCAN near 300 K on 44 crystals that are bonded in three dimensions, it lay typically 13% above single crystals' measured values and 50% above polycrystals', and one in ten was off by a factor of 2."}, "notes": ["Sr and Ca are ordered here on sites with like surroundings, over which a real sample may mix them at random. The conductivity is the ordered model's. Scattering by disorder is left out, so the disordered alloy's may be several times lower, above all where it mixes unlike masses.", "The conductivity is a mean over directions, for the perfect lattice as it is at 0 K, whether or not that survives to this temperature.", "The force constants were fitted to the forces in 118 randomly displaced supercells, with Born charges found by perturbation theory with r²SCAN.", "The strongest bonds set the cubic forces' share, which says little of a loosely held atom.", "The carriers' medians are weighted by the heat that each mode carries, and that of the free path needn't be the product of the other two. These medians follow whichever modes still carry the heat, so more scattering can raise them.", "Branches are counted from the lowest at each wavevector.", "The phonons' mesh has 810 wavevectors, and a listed mode's share of the heat is that of all its equivalent wavevectors together. The modes nearest Γ also stand for the longer waves that the mesh misses, so their shares, and those of the lowest frequencies, depend on the mesh.", "Tunnelling between branches is in the conductivity, and is left out of the shares of the heat and of the medians.", "This cell is nearly made up of copies of a smaller one, whose branches it folds together, so tunnelling's share isn't settled. In our test, on structures that a learned potential relaxed and with its forces, practically pure MgO, Si and AlN in cells of 16 to 64 atoms got 11 to 25% less conductivity than in their own cells, and up to 22% of it counted as tunnelling, against under 1%.", "An element's sites are numbered in the order in which the structure lists them.", "Wavevectors q are in the reciprocal axes of the conventional cell. After ≡ comes the shortest equivalent one.", "The remaining notes are on the crystal's structure and ground state.", "The gap in r²SCAN+rVV10 is typically 20 to 30% too narrow, by our tests."], "structure": {"cell": {"a": 7.581, "b": 13.13, "c": 7.579, "beta": 109.49}, "sites": [["Sr", "2a", 0, 0, 0], ["Sr", "4g", 0, 0.3324, 0], ["Sr", "4h", 0, 0.1665, 0.5], ["Ca", "2d", 0, 0.5, 0.5], ["Se", "4i", 0.256, 0, 0.7455], ["Se", "8j", 0.2449, 0.3369, 0.7457]], "relaxed_in": "r²SCAN+rVV10", "starting_structure": "a calculated one from the Alexandria database"}, "values": {"conductivity_W_per_m_K": 8.7, "conductivity_by_axis_W_per_m_K": {"a": 9.0, "b": 8.3, "c": 9.0}, "principal_conductivities_W_per_m_K": [8.3, 8.5, 9.3], "isotopically_pure_conductivity_W_per_m_K": 9.0, "conductivity_in_100_nm_grains_W_per_m_K": 5.6, "conductivity_by_axis_within_one_100_nm_grain_W_per_m_K": {"a": 5.8, "b": 5.2, "c": 5.8}, "frequency_below_which_heat_is_carried_in_100_nm_grains_cm-1": {"50%": 76, "90%": 123}, "percent_of_heat_by_the_lowest_three_branches_in_100_nm_grains": 45, "lattice_thermal_diffusivity_mm2_per_s": 6.4, "isochoric_heat_capacity_MJ_per_m3_K": 1.35, "heat_carriers": {"median_free_path_nm": 37, "median_speed_km_per_s": 2.2, "median_lifetime_ps": 17, "percent_of_heat_capacity_that_carries_half_the_heat": 3.9}, "frequency_below_which_heat_is_carried_cm-1": {"50%": 63, "90%": 112}, "percent_of_heat_by_frequency_cm-1": {"0 to 20": 10, "20 to 40": 18, "40 to 60": 19, "60 to 80": 20, "80 to 100": 17, "100 to 120": 8, "120 to 140": 5, "over 140": 3}, "percent_of_heat_by_branch": {"1": 29, "2": 15, "3": 16, "4": 4, "5": 4, "6": 4, "7 to 36": 27}, "modes_that_carry_the_most_heat": [{"branch": 1, "at": "q = (0, 1/5, 0)", "equivalent_wavevectors": 2, "frequency_cm-1": 12, "speed_km_per_s": 2.3, "lifetime_ps": 700, "percent_of_heat": 2.4}, {"branch": 2, "at": "q = (1/9, 0, −1/9)", "equivalent_wavevectors": 2, "frequency_cm-1": 14, "speed_km_per_s": 2.2, "lifetime_ps": 570, "percent_of_heat": 1.9}, {"branch": 1, "at": "q = (1/9, 0, −1/9)", "equivalent_wavevectors": 2, "frequency_cm-1": 14, "speed_km_per_s": 2.2, "lifetime_ps": 550, "percent_of_heat": 1.8}, {"branch": 1, "at": "q = (0, 1/5, 1/9)", "equivalent_wavevectors": 4, "frequency_cm-1": 17, "speed_km_per_s": 2.3, "lifetime_ps": 250, "percent_of_heat": 1.5}, {"branch": 3, "at": "q = (0, 0, 1/9)", "equivalent_wavevectors": 2, "frequency_cm-1": 22, "speed_km_per_s": 4.2, "lifetime_ps": 120, "percent_of_heat": 1.4}, {"branch": 3, "at": "q = (1/9, 0, 0)", "equivalent_wavevectors": 2, "frequency_cm-1": 22, "speed_km_per_s": 4.2, "lifetime_ps": 120, "percent_of_heat": 1.4}, {"branch": 1, "at": "q = (1/9, 1/5, 0)", "equivalent_wavevectors": 4, "frequency_cm-1": 17, "speed_km_per_s": 2.3, "lifetime_ps": 230, "percent_of_heat": 1.4}, {"branch": 1, "at": "q = (1/9, 1/5, 1/9)", "equivalent_wavevectors": 4, "frequency_cm-1": 22, "speed_km_per_s": 2.2, "lifetime_ps": 240, "percent_of_heat": 1.0}], "heat_capacity_weighted_anharmonic_linewidth_percent_of_frequency": 0.74, "cubic_forces_at_classical_thermal_displacements_percent_of_harmonic": 18, "four_phonon_percent_of_heat_carrying_phonons_scattering": 12, "tunnelling_percent_of_conductivity": null}, "ground_state": {"method": "r²SCAN+rVV10", "program": "dft", "energy_above_hull_meV_per_atom": 8, "magnetic_order": "none"}, "notes_on_the_results": {"notes": ["The direction of the lowest principal value lies along b.", "The conductivity would be 19% higher without four-phonon scattering, and 1% lower in the relaxation-time approximation.", "Our own correction for the longest sound waves, which phono3py's mesh samples poorly, gives 7% of the conductivity.", "The grains' walls are taken to scatter every phonon. The conductivity in grains includes 0.34 W/(m K) of tunnelling, which was calculated again with the walls' scattering added to the modes' widths. The values by axis within one grain include tunnelling.", "Tunnelling isn't calculated again for the mean values without four-phonon scattering and with one isotope of each element, but is held at 0.34 W/(m K).", "By the fitted force constants, the lowest optical mode at Γ is 93 cm⁻¹, with 57% of its kinetic energy on Sr (56% on Sr2) and 43% on Se (37% on Se2); and the lowest mode of the waves that double the cell, at the zone-boundary point q = (1, 0, 0) ≡ (0, 1, 0), is 54 cm⁻¹, with 55% of its kinetic energy on Sr (28% on Sr3 and 27% on Sr2) and 45% on Se (45% on Se2). A mode can be low because its atoms are heavy, so these shares needn't show which atom is held most loosely.", "A separate calculation of its harmonic spectrum, by frozen waves, found no imaginary mode at its own wavevectors."]}, "run_times": {"this_property": ["Drawing of randomly displaced supercells: 2 s on 4 vCPUs (AMD EPYC).", "r²SCAN+rVV10 single point, 122 runs: from 6 s (36 atoms, 6 k-points) to 38 s (60 atoms, 12 k-points) on 16 vCPUs (AMD EPYC), summing to 35 min.", "r²SCAN DFPT permittivity and Born charges with their ground state (12 atoms, 3×3×3 k-mesh, further k-points of its own for the field's response): 40 s on 16 vCPUs (AMD EPYC).", "phono3py and FourPhonon, phonon Boltzmann transport with three-phonon scattering and randomly sampled four-phonon processes, after a fit of force constants to given forces (12 atoms, 810 three-phonon q-points): 7.0 min on 16 vCPUs (AMD EPYC).", "Together these used 11 vCPU-hours."]}}